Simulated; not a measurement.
{"formula": "CaGa2As2", "space_group": "P6_3/mmc", "property": "point defect", "of": {"defect": "As vacancy"}, "method": {"name": "r²SCAN supercell at one k-point, searched from several starting structures in PBEsol, corrected for its size, and set against HSE06's band edges", "program": "VASP 6.6.1, with our DFT code for the band edges and the permittivity, and pydefect 0.10.1 for the correction"}, "notes": ["Charges from +3 to −3 were calculated, in a supercell of 70 atoms whose images lie 10.5 Å apart. There, at one mean-value k-point, away from Γ, VASP relaxed 17 defect structures with PBEsol, and then, with r²SCAN, the best at each charge that the defect held. A relaxation stops, often at its first step in the second functional, once it is predicted to gain under 4 meV more in the first or 8 meV in the second, and that gain is counted. One that runs out of steps may have up to 50 meV left. The size correction (after Kumagai and Oba) uses a static permittivity of 16 to 20 by axis, from our DFT code's perturbation theory with r²SCAN. That functional gives this crystal a direct gap of only 0.44 eV, so the permittivity is a rough one, from a coarse k-mesh that avoids the points of high symmetry."], "caution": "Some of these results are doubtful; see the notes after them.", "structure": {"cell": {"a": 3.975, "c": 16.729}, "sites": [["Ca", "2a", 0, 0, 0], ["Ga", "4f", "1/3", "2/3", 0.1769], ["As", "4f", "1/3", "2/3", 0.6153]], "relaxed_in": "r²SCAN", "starting_structure": "a guess, made by putting other elements into another crystal's structure, and relaxing or resizing it with learned potentials"}, "values": {"host_band_gap_eV": 0.48, "stable_charges": null, "transition_levels": [{"charges": "-2/-3", "above_valence_band_eV": null, "below_conduction_band_eV": null}], "formation_energy_with_fermi_level_at_valence_band_top_eV": {"-2": null, "-3": 2.73}, "formation_energy_with_fermi_level_in_mid_gap_eV": null, "growth_for_these_energies": {"favours_the_defect": "most", "chemical_potentials_from_elements_at_0_K_eV": {"As": -0.95}, "in_equilibrium_with": ["solid CaGaAs (structure by analogy)", "solid CaGa₄ from the Materials Project"]}, "opposite_growth": {"chemical_potentials_from_elements_at_0_K_eV": {"As": -0.66}, "in_equilibrium_with": ["solid GaAs from the Materials Project", "solid Ca₃Ga₂As₄ (structure by analogy)"], "adds_to_formation_energy_eV": 0.29}}, "ground_state": {"method": "r²SCAN", "program": "our DFT code", "energy_above_hull_meV_per_atom": 0, "magnetic_order": "none"}, "notes_on_the_results": {"notes": ["Aligned by the mean electrostatic potential, HSE06's valence-band top lies 0.09 eV below r²SCAN's, and its conduction-band bottom 0.14 eV above r²SCAN's, whose gap is 0.25 eV with the supercell's settings. Unless it is said below, a deep level stays put while those edges move, so its depth changes by that edge's shift.", "The level (−2/−3) isn't settled: at a charge of −2, its hole might trap itself in so polar a crystal, and no distortion that would trap it was calculated. Whatever that state's energy, the charges −1 and −3 cross 0.32 eV above the valence-band top and 0.16 eV below the conduction-band bottom. It isn't known whether the defect can turn positive.", "At a charge of −1, its 3 nearest Ga (at first 2.52 Å away) move about 0.45 Å inwards, and its 3 nearest Ca (at first 3.00 Å away) move by under 0.05 Å on average. At a charge of −3, its 3 nearest Ga (at first 2.52 Å away) move about 0.6 Å inwards, and its 3 nearest Ca (at first 3.00 Å away) move about 0.1 Å inwards.", "At a charge of +1 it or the atoms near it can rearrange, but the best such structure that was found misses being stable by 0.53 eV where it comes nearest: its 3 nearest Ga (at first 2.52 Å away) move by up to 0.4 Å inwards, and its 3 nearest Ca (at first 3.00 Å away) move about 0.1 Å outwards.", "These further numbers aren't settled. States at a charge of 0 and −2 aren't counted, since a carrier might trap itself more deeply. If they are counted, then by r²SCAN's own states, at +3, +2, +1, 0, −1, −2 and −3, (0/−1) lies 0.24 eV inside the valence band, (−1/−2) lies 0.21 eV below the conduction-band bottom and (−2/−3) lies 0.11 eV below the conduction-band bottom.", "Whether a charge more positive than −2 is stable isn't known, since that turns on an energy that this method can't give.", "These numbers aren't settled, and are only for information. The charges that came out stable are 0, −1 and −3. With the Fermi level at the valence-band top, the formation energy came out at 2.62 eV at a charge of +1, 2.09 eV or less at 0, 2.10 eV at −1 and 2.67 eV or less at −2. A bound isn't a run's energy, but that of the next charge with a weakly bound carrier added. Counted from the valence-band top, the runs put the level (−1/−3) at 0.32 eV. In mid-gap the formation energy came out at 1.86 eV.", "The remaining notes are on the crystal's structure and ground state.", "In r²SCAN, a gap as narrow as this crystal's is often half the real one, or less."], "on_the_method": {"known_error": "This sort of defect wasn't checked systematically, but donors' levels deeper than 0.1 eV were 0.4 eV from measured ones on average, and anion vacancies' 0.6 eV; formation energies were 0.5 eV off for Schottky and Frenkel pairs, nearly all in halides, and a like calculation of neutral oxygen vacancies was 0.8 eV off."}}, "run_times": {"this_property": ["Our DFT code, r²SCAN single point (10 atoms, 72 k-points): 11 s on 4 vCPUs (Intel Xeon).", "Our DFT code, HSE06 single point with band energies, 2 runs (10 atoms, 98 k-points): 47 s (bands at 1 k-point) and 58 s (bands at 3 k-points) on 16 vCPUs (AMD EPYC).", "Our DFT code, r²SCAN single point with band energies (10 atoms, 128 k-points, bands at 4 k-points): 11 s on 4 vCPUs (Intel Xeon).", "Our DFT code, r²SCAN DFPT permittivity and Born charges with their ground state (10 atoms, 72 k-points): 87 s on 16 vCPUs (AMD EPYC).", "Our DFT code, r²SCAN DFPT Γ-point phonons with their ground state (10 atoms, 72 k-points): 12 min on 16 vCPUs (Intel Xeon).", "pydefect, finite-size charge corrections, 21 runs: 2 to 4 s each on 4 vCPUs, summing to 52 s.", "Its runs, timed or not, include those on the perfect crystal, and any on an element, but not those behind its hull of competing phases."]}}